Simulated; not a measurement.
{"formula": "Sr3Pd4Al4", "space_group": "Immm", "property": "orbital make-up of the electronic states", "method": {"name": "r²SCAN, with Löwdin's projections of the states", "program": "our DFT code", "known_error": "In our tests on 61 crystals, our DFT code and VASP agreed within 0.05 eV on a centre and 1 point on a share nine times in ten, but another choice of orbitals often changes a share by 10 to 60% of itself, and typically moves a centre by 0.1 eV, or by 0.3 for an early metal's d and 0.7 for a metal's p."}, "notes": ["Our DFT code projects the states on free atoms' orbitals, made orthogonal by Löwdin's method, and our own script averages over energy, so counts and shares are approximate.", "A shell's centre is the mean energy of the middle 80% of its filled states, over all its element's atoms, and its marks are the means around their 10% and 90% points. Its count includes its share of the bonds, so a formally empty shell has one too.", "Energies are from the Fermi level, and states are counted down to −12 eV, or −17 for Al 3p. A shell may have gaps between its marks, so its centre is a mean and needn't be a level. Weight in a distant band can pull a mark far out, and the centre too.", "Densities of states are of both spins, and are converged to about 5%, except beside narrow peaks and in dips. Those at the Fermi level are averaged over about 0.1 eV, so beside a steep edge they take in its tail.", "The rest of the states lies in shells that aren't named, such as most elements' outer s, or in no orbital, as between the atoms. Most metals' empty p shells aren't projected on, so their neighbours' counts and shares take in part of that weight.", "The empty d shell of Sr is projected on for the shares, and not for the counts.", "The d shell of Sr is wide enough to take in part of the neighbours' states, so its weight at the Fermi level can be too high."], "values": {"filled_shells": {"Pd 4d": {"electrons_per_atom": 9.5, "centre_eV": -3.11, "lower_mark_eV": -4.2, "upper_mark_eV": -2.2}, "Al 3p": {"electrons_per_atom": 2.3, "centre_eV": -2.45, "lower_mark_eV": -5.5, "upper_mark_eV": -0.3}}, "states_at_the_fermi_level_per_eV_per_atom": 0.37, "mean_states_per_eV_per_atom_in_ranges_from_the_fermi_level": {"−1.5 to 0 eV": 0.44, "−0.3 to 0 eV": 0.45, "0 to 0.3 eV": 0.36, "0 to 1.5 eV": 0.39}, "shares_at_the_fermi_level_percent": {"Al 3p": 51, "Sr 4d": 22, "Pd 4d": 13, "the rest": 15}, "states_at_the_fermi_level_per_eV_per_atom_of_its_element": {"Sr 4d": 0.3, "Pd 4d": 0.13, "Al 3p": 0.52}}, "structure": {"cell": {"a": 4.323, "b": 7.436, "c": 14.39}, "sites": [["Sr", "2a", 0, 0, 0], ["Sr", "4j", 0.5, 0, 0.3832], ["Pd", "4h", 0, 0.2104, 0.5], ["Pd", "4i", 0, 0, 0.2184], ["Al", "8l", 0, 0.3089, 0.3193]], "relaxed_in": "r²SCAN", "starting_structure": "a calculated one from the Alexandria database"}, "ground_state": {"method": "r²SCAN", "program": "our DFT code", "energy_above_hull_meV_per_atom": 52, "magnetic_order": "none"}, "notes_on_the_results": {"notes": ["Within 1.5 eV of the Fermi level the density of states, per eV and atom and averaged over about 0.1 eV, is highest (0.56) at +1.20 eV. Within 1.5 eV of the Fermi level it is lowest (0.24) at +0.65 eV."]}, "run_times": {"this_property": ["Our DFT code, r²SCAN single point with density of states, 2 runs (11 atoms, 9×9×9 k-mesh, 16×16×16 k-mesh for the density of states): 53 to 58 s each on 16 vCPUs (AMD EPYC).", "Of these, the runs added for the analysis of the shells (methods run: r²SCAN) used 14 vCPU-minutes.", "Of these, the runs added for the analysis of the Fermi level (methods run: r²SCAN) used 15 vCPU-minutes.", "A calculation may also rest on runs that weren't added for it."]}}